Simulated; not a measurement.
{"formula": "Ca2MgPt2Sn3", "space_group": "Cm", "property": "Bader charges", "method": {"name": "r²SCAN, with Bader's analysis of the density", "program": "our DFT code", "known_error": "In our tests on over 100 crystals, our DFT code's and VASP's mean charges of an element differed by 0.01 e in the median, and by about 0.3 e at most, in perchlorates, where our DFT code's match a calculation with all the electrons."}, "notes": ["Sites are numbered by element in the order of the structure's list, and are given only where an element's atoms differ by 0.05 e or more.", "A Bader charge is not an oxidation state: in a salt it's usually smaller, and in an alloy it also counts how the atoms share the space.", "Our own script averages the atoms' charges, and gives any maximum of the density on a bond between two like atoms of a non-metal or metalloid to those atoms.", "Electrons between the atoms, as in an electride, count as an atom's unless the density has a maximum there.", "The values leave out spin–orbit coupling."], "values": {"mean_charges_e": {"Ca": 1.38, "Mg": 1.5, "Pt": -1.92, "Sn": -0.14}, "charges_of_unlike_sites_e": {"Pt1": -1.8, "Pt2": -2.05, "Sn1": -0.03, "Sn2": 0.07, "Sn3": -0.45}, "mean_basin_volumes_Å3": {"Ca": 14.4, "Mg": 7.4, "Pt": 30.9, "Sn": 27.3}}, "structure": {"cell": {"a": 10.783, "b": 4.403, "c": 7.581, "beta": 90.96}, "sites": [["Ca", "2a", 0, 0, 0], ["Ca", "2a", 0.1351, 0, 0.4961], ["Mg", "2a", 0.4111, 0, 0.2998], ["Pt", "2a", 0.2819, 0, 0.9885], ["Pt", "2a", 0.8567, 0, 0.5016], ["Sn", "2a", 0.4291, 0, 0.6949], ["Sn", "2a", 0.7085, 0, 0.794], ["Sn", "2a", 0.7131, 0, 0.2002]], "relaxed_in": "r²SCAN", "starting_structure": "a calculated one from the Open Quantum Materials Database"}, "ground_state": {"method": "r²SCAN", "program": "our DFT code", "energy_above_hull_meV_per_atom": 12, "magnetic_order": "none"}, "run_times": {"this_property": ["Our DFT code, r²SCAN single point with Bader charges (8 atoms, 540 k-points): 19 s on 16 vCPUs (AMD EPYC)."]}}